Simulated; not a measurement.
{"formula": "YMnTeO6", "space_group": "C2/c", "property": "band gap and magnetic moments under pressure", "method": {"name": "r²SCAN+U (U = 1.7 eV on Mn), from cells of slightly less and more volume with the shape and atoms relaxed, at 0 K", "program": "dft", "known_error": "In our tests of r²SCAN on nine mostly stiff crystals without moments, the gap's dE/d ln V was on average 1.0 eV from the measured one and its dE/dP 7 meV per GPa, though a soft crystal's error per GPa can be many times that, and those tests say nothing of a magnet's slopes."}, "notes": ["The slopes leave out spin–orbit coupling, which can change them.", "The remaining notes are on the crystal's structure and ground state.", "In our tests on oxides, the gap in r²SCAN with a U missed measured ones by 0.5 eV on average, and was about as often too wide as too narrow.", "r²SCAN+U can choose the wrong magnetic order, or give one to a crystal that really has none.", "With a U, an order of the d orbitals can distort a crystal far more than it really does."], "caution": "Some of these results are doubtful; see the notes after them.", "values": {"gap_slope_with_pressure_meV_per_GPa": -0.2, "gap_slope_with_log_volume_eV": 0.03, "least_direct_gap_slope_with_log_volume_eV": 0.06, "log_moment_slope_with_log_volume": 0.19, "hydrostatic_bulk_modulus_GPa": 147}, "structure": {"cell": {"a": 5.283, "b": 8.736, "c": 9.715, "beta": 91.46}, "sites": [["Y", "4a", 0, 0, 0], ["Mn", "4e", 0, 0.3294, 0.25], ["Te", "4e", 0, 0.6665, 0.25], ["O", "8f", 0.1361, 0.4978, 0.3592], ["O", "8f", 0.1565, 0.1881, 0.8679], ["O", "8f", 0.1889, 0.1737, 0.3541]], "relaxed_in": "r²SCAN+U (U = 1.7 eV on Mn)", "starting_structure": "a calculated one from the Open Quantum Materials Database"}, "ground_state": {"method": "r²SCAN+U", "program": "dft", "energy_above_hull_meV_per_atom": 0, "band_gap_eV": 1.62, "band_gap_with_spin_orbit_eV": 1.62, "magnetic_order": "antiferromagnetic"}, "notes_on_the_results": {"notes": ["With 2% less and more volume (steps of 0.02 in ln V), and the shape and atoms relaxed, in the same magnetic order, the pressure changes by +3.07 and −2.81 GPa, which is a bulk modulus of 147 GPa. Each 1% of volume changes a by 0.27%, b by 0.21% and c by 0.52%, and the angles too.", "The r²SCAN+U gap changes by −1 meV when squeezed and by +1 meV when stretched, so dE/d ln V is 0.03 eV and dE/dP is −0.2 meV per GPa.", "The least direct gap changes by −1 meV when squeezed and by +1 meV when stretched, so its dE/d ln V is 0.06 eV and its dE/dP is −0.4 meV per GPa.", "The integral of the spin density's size, which is 0.47 μB per atom, changes by −0.37% when squeezed and by +0.38% when stretched, so d ln m/d ln V is 0.19.", "A slope of under 1 eV in the volume is within the method's error, so even its sign is unsure.", "The remaining notes are on the crystal's structure and ground state.", "The crystal's relaxation began in space group P-31c with 18 atoms in the primitive cell, and didn't keep that symmetry."]}, "run_times": {"this_property": ["r²SCAN+U relaxation in a fixed cell, 7 runs (36 atoms, 90 k-points, spin-polarised): from 47 s (2 steps) to 2.0 min (6 steps) on 16 vCPUs (AMD EPYC), summing to 11 min.", "r²SCAN+U single point with band energies, 3 runs (36 atoms, 90 k-points, bands at 59 k-points, spin-polarised): 64 to 70 s each on 16 vCPUs (AMD EPYC), summing to 3.4 min.", "Together these used 3.8 vCPU-hours."]}}